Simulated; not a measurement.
{"formula": "CeGaSe2", "space_group": "P2_1/m", "property": "effective masses", "method": {"name": "r²SCAN without spin–orbit coupling or phonons, as the bare bands' conductivity masses, averaged over each edge's carriers at 300 K", "program": "The DFT code and BoltzTraP2 26.3.1"}, "notes": ["A carrier's mass is the harmonic mean over directions.", "The distance to the next band is the least at one k-point, among the states within 0.1 eV of the edge.", "The masses are averaged over magnetic domains.", "The moments are held in their order, which a real crystal may have lost at 300 K. Another order, even of nearly the same energy, can halve or double a heavy mass.", "Values are capped at 50 mₑ. A heavier mass is only rough, and the interpolation's noise can make it far too light.", "The remaining notes are on the crystal's structure and ground state.", "r²SCAN leaves the 4f electron of trivalent Ce at the Fermi level, which can make an insulator a metal. A partly filled 4f shell has several states in r²SCAN, and a calculation can end in one that is up to 0.1 eV per atom above the lowest.", "r²SCAN can choose the wrong magnetic order, or give one to a crystal that really has none."], "caution": "Some of these results are doubtful; see the notes after them.", "values": {"electron_mass_mₑ": 8.7, "electron_masses_by_direction_mₑ": {"along b": 5.7, "at 6° from c": 7.8, "at 6° from the normal to the bc plane": 23}, "electron_density_of_states_mass_mₑ": 7.5, "effective_density_of_conduction_states_at_300_K_per_cm3": 5.1e+20, "distance_to_the_next_conduction_band_of_its_spin_eV": 0.0, "hole_mass_mₑ": 36, "hole_masses_by_direction_mₑ": {"at 8° from c": 19, "at 8° from the normal to the bc plane": 49, "along b": "over 50"}, "hole_density_of_states_mass_mₑ": 19, "effective_density_of_valence_states_at_300_K_per_cm3": 2.1e+21, "distance_to_the_next_valence_band_of_its_spin_eV": 0.0}, "structure": {"cell": {"a": 5.903, "b": 4.287, "c": 8.257, "beta": 110.31}, "sites": [["Ce", "2e", 0.1461, 0.25, 0.2942], ["Ga", "2e", 0.2841, 0.25, 0.8105], ["Se", "2e", 0.7083, 0.25, 0.4237], ["Se", "2e", 0.7294, 0.25, 0.9274]], "relaxed_in": "r²SCAN", "starting_structure": "a calculated one from the Alexandria database"}, "ground_state": {"method": "r²SCAN", "program": "dft", "energy_above_hull_meV_per_atom": 63, "magnetic_order": "antiferromagnetic", "kind_of_order_is_decided_in_this_method": false}, "notes_on_the_results": {"notes": ["Holes: 18.6 mₑ at 8° from c, 48.7 at 8° from the normal to the bc plane and 100 along b, with a harmonic mean of 35.6. Their density-of-states mass, with all bands and valleys, is 18.9 mₑ. At the edge's own wavevector, the next band of its spin lies 0.11 eV lower. Among the states within 0.1 eV of the edge, that vertical distance falls to zero.", "The gap of these bands, 0.81 eV, is well under HSE06's, 2.02, so their edges may be other states than the real ones, or have other shapes.", "The conduction band may be cerium's 4f, which r²SCAN misplaces.", "The magnetic cell is twice as large as the crystal's primitive cell. That folds the bands, so the next band can be the same one, brought from another wavevector.", "A check of the slopes at some points suggests that the interpolation makes the electrons about 10% too heavy.", "The remaining notes are on the crystal's structure and ground state.", "The magnetic order is undecided, since the states that were compared may fill their orbitals differently.", "In its magnetic order, a distortion shifts atoms by up to 0.02 Å, which is averaged out in the structure that is given.", "Beside the open 4f shell of trivalent Ce, the gap in r²SCAN usually opens at the 4f levels, and one of this size was typically a third of HSE06's in our tests."], "on_the_method": {"known_error": "We have no test on magnets or on bands as narrow as its electrons' and holes', whose masses depend strongly on the functional, and whose real carriers often hop as small polarons."}}, "run_times": {"this_property": ["r²SCAN single point with band energies, 6 runs (16 atoms, 140 k-points, spin-polarised): from 29 s (bands at 34 k-points) to 4.2 min (bands at 320 k-points) on 16 vCPUs, summing to 8.2 min.", "BoltzTraP2, band interpolation and Boltzmann transport (16 atoms, 18 bands, 386 irreducible k-points): 11 s on 4 vCPUs (AMD EPYC).", "Together these used 2.2 vCPU-hours."]}}